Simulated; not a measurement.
{"formula": "PaAs", "space_group": "Fm-3m", "property": "electron–phonon coupling and superconductivity", "method": {"name": "An attempt at harmonic phonons and their coupling to the electrons by linear response in r²SCAN, without spin–orbit coupling, and then at the isotropic Eliashberg equations, with an assumed μ* of 0.13, the conventional value (arXiv:cond-mat/9604124), which we take at the phonons' root mean square energy", "program": "dft", "known_error": "In our tests on 39 superconductors it gave 0.3 to 5.5 times the measured transition temperature, and typically 1.3 times, on 20 its λ was typically 1.5 times the value inferred from experiment, and a few metals that hardly superconduct, or don't, got transitions of up to 12 K, but no crystal in those tests has f electrons among its bands. Those runs had passed the checks that this one failed."}, "notes": ["The DFT code relaxed the crystal again in r²SCAN, where its volume is the same. Linear response gave its harmonic phonons and their coupling to the electrons, on a mesh that stands for a supercell 12 Å wide. The electrons' smearing of 0.4 eV, with which the phonons were calculated, can hide a weak charge-density wave. For the sums over the Fermi surface, the phonons and their coupling were interpolated onto a much denser mesh.", "r²SCAN treats the f electrons of Pa as ordinary band electrons, which is wrong where they are nearly localised. Their repulsion, which is left out, makes them heavier, and can break pairs or bind them without phonons, so the real heat capacity and transition may be quite different. Spin–orbit coupling is left out, which may matter with Pa.", "The remaining notes are on the crystal's structure and ground state.", "Few compounds of Pa have been made, so a missing competing phase is likelier than usual.", "DFT can miss strong correlation in the 5f bands of protactinium, so the real states at the Fermi level may be quite different."], "caution": "Some of these results are doubtful; see the notes after them.", "structure": {"cell": {"a": 5.782}, "sites": [["Pa", "4a", 0, 0, 0], ["As", "4b", 0.5, 0.5, 0.5]], "relaxed_in": "r²SCAN", "starting_structure": "a calculated one from the Materials Project"}, "values": {"electron_phonon_coupling_lambda": null, "superconducting_temperature_K": null}, "ground_state": {"method": "r²SCAN", "program": "dft", "energy_above_hull_meV_per_atom": 0, "magnetic_order": "none"}, "notes_on_the_results": {"notes": ["No value is given. Its Fermi surface has features that are too fine for the mesh. There were 5 runs, in which the phonons' mesh, the k-points and the Fermi surface's mesh stood for supercells of the following widths. At 12, 37 and 98 Å, the Fermi surface wasn't well resolved, and λ was 0.093. At 12, 37 and 131 Å, the same happened. At 12, 37 and 172 Å, the Fermi surface wasn't well resolved, and λ was 0.092. At 12, 37 and 229 Å, the Fermi surface wasn't well resolved, and λ was 0.091. At 12, 37 and 303 Å, the same happened. No larger mesh was tried, by our limits on a calculation's memory and time.", "The run's numbers follow all the same. They may be far off.", "Coupling: λ = 0.09, with 0.98 states per eV per atom at r²SCAN's Fermi level. The phonons that couple have a logarithmic mean of 11.1 meV and a root mean square of 13.9 meV, so λ⟨ω²⟩ = 18 meV². That product goes inversely as the mass of the atoms that move, so it weighs light atoms most, and compares the strength of scattering only between crystals of like masses. The highest phonon is 26.2 meV.", "Phonons under 11.5 meV give half of λ. By wavevector, the 24% of the zone that couples most strongly gives half. The three lowest of the 6 branches give 84%. By the atoms that move, Pa gives 0.07 and As gives 0.02.", "Transition: the isotropic Eliashberg equations give none down to 0.1 K with an assumed repulsion of μ* = 0.13, or even 0.10.", "The coupling makes the electrons 1 + λ = 1.09 times as heavy, and with that their heat capacity over the temperature is γ = 5.06 mJ/(mol K²) per formula unit. The bands alone give a plasma energy of E = 2.4 eV and a Fermi speed of v = 0.23 × 10⁶ m/s, in the mean over directions. With no isotropic transition, no gap, penetration depth or coherence length is given.", "With an eighth of the points on the mesh for the Fermi surface, λ comes out 1% higher. The density of states on the mesh for the Fermi surface is 41% above the converged one, so λ is probably about as much too high. The figure that is given for the states at the Fermi level is the converged one, and not the mesh's. These numbers are from the run at 12, 37 and 303 Å. The phonons were calculated directly at none of the wavevectors that would double the primitive cell, so an instability there could be missed."]}, "run_times": {"this_property": ["r²SCAN single point (2 atoms, 6×6×6 k-mesh): 2 s on 4 vCPUs (Intel Xeon 6975P-C).", "r²SCAN relaxation, 2 runs (2 atoms): 5 s (12×12×12 k-mesh, 3 steps) and 14 s (16×16×16 k-mesh, 2 steps) on 4 vCPUs (Intel Xeon).", "r²SCAN DFPT electron–phonon coupling with its ground state, Boltzmann resistivity and Eliashberg equations, 3 runs (2 atoms, 9×9×9 k-mesh, 3×3×3 q-mesh): from 3.3 min (42×42×42 fine k- and q-mesh) to 4.2 min (32×32×32 fine k- and q-mesh) on 16 vCPUs (AMD EPYC), summing to 11 min.", "r²SCAN DFPT electron–phonon coupling with its ground state, Boltzmann resistivity and Eliashberg equations, 2 runs (2 atoms, 9×9×9 k-mesh, 3×3×3 q-mesh): 3.0 min (56×56×56 fine k- and q-mesh) and 11 min (74×74×74 fine k- and q-mesh) on 60 vCPUs.", "Together these used 17 vCPU-hours."]}}